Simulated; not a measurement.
{"material": "amorphous Ga₈₇Sn₁₃ oxide", "family": "amorphous oxide semiconductors", "design": {"base": "Ga", "second": "Sn", "second_percent": 13, "third": null, "third_percent": 0, "fourth": null, "fourth_percent": 0}, "nominal_atomic_percent": {"Ga": 33.92, "O": 61.01, "Sn": 5.07}, "method": "One cell of this glass, which learned potentials quenched from the melt and DFT then relaxed. One cell's values scatter about the glass's. Springs kept the hot anions from pairing. So fast a quench leaves more disorder than a real glass has, and the composition may really crystallise or unmix. VASP then calculated the cells in r²SCAN+rVV10 at one k-point, without spin. A cell counts as relaxed if no force is over 0.15 eV/Å. A learned potential proposes how the ions follow a strain or a field, and directions in which it slides are pinned. That can leave one cell's modulus a fifth too high. The moduli are Voigt's averages, an upper bound. Neighbours are counted within 1.32 times the cation's usual distance to its three nearest anions, and their means are over the cations. The mean bond length averages each kind of bond's median. The formation energy is from the elements' crystals and molecules, whose runs had their own cutoff and k-meshes, with no correction. The electrons' responses are plain r²SCAN's. The spectrum is of independent electrons on a finer mesh, with the empty bands raised by HSE06's shift. Tauc's line is fitted where α is 30,000 to 200,000 per cm, and no gap is given where it ends well below the cells' lowest transitions. The index is at 633 nm, from ε∞ in a finite field, with that spectrum's dispersion.", "check_against_measurements": {"summary": "Against measurements on dense films and bulk glasses of oxides and oxynitrides, this method's mean error, and its root-mean-square error in a change, were: density 1% low and 5% (45 cases); Young's modulus 18% low and 21% (29 cases); index 1% high and 3% (34 cases); dielectric constant κ 3% low and 37% (76 cases); Tauc gap 13% low and 23% (31 cases, and 1 with no value). Over amorphous materials of all sorts, they were 1% high and 2% for 50 bond lengths, and 1% high and 13% for 53 coordination numbers. No formation energy or thermal conductivity was compared.", "properties": {"density": {"bar": "met", "least_change_taken_as_resolved": "12%"}, "Young's modulus": {"bar": "missed, with an error in a change of 21% (23% among films), against a bar of 11% and 64% for predicting no change", "least_change_taken_as_resolved": "26%"}, "refractive index": {"bar": "missed, with an error in a change of 4.1% among films, against a bar of 3.5% and 19% for predicting no change", "least_change_taken_as_resolved": "7%"}, "dielectric constant κ": {"bar": "missed, with an error in a change of 37% (45% among films), against a bar of 15% and 90% for predicting no change", "least_change_taken_as_resolved": "57%"}, "mean bond length": {"bar": "missed, with an error in a change of 2.7% among films, against a bar of 2% and 22% for predicting no change", "least_change_taken_as_resolved": "4%"}, "mean coordination number": {"bar": "missed, with an error in a change of 13% (15% among films), against a bar of 10% and 69% for predicting no change", "least_change_taken_as_resolved": "17%"}}}, "atoms_in_the_cell": {"Ga": 34, "O": 61, "Sn": 5}, "density_g_per_cm3": 5.569, "youngs_modulus_gpa": 125.699, "mean_coordination": 4.769, "mean_bond_length_angstrom": 1.92, "formation_energy_ev_per_atom": -1.973, "bulk_modulus_gpa": 119.997, "shear_modulus_gpa": 47.419, "failures": [], "structure_from_the_learned_potential": {"cubic_cell_side_angstrom": 10.561, "positions_angstrom": {"Ga": [[5.403, 4.893, 6.025], [4.941, 9.5, 2.641], [2.091, 1.47, 6.874], [6.004, 7.743, 6.265], [1.336, 2.164, 0.291], [10.316, 6.487, 2.701], [6.136, 3.259, 3.168], [10.212, 10.128, 3.162], [4.608, 2.97, 8.421], [2.033, 6.432, 0.921], [5.863, 8.522, 10.487], [9.348, 4.122, 9.051], [7.586, 4.982, 1.495], [2.731, 5.85, 5.745], [2.662, 1.219, 3.555], [4.78, 6.479, 2.821], [8.929, 7.275, 7.43], [3.422, 7.173, 8.556], [7.061, 10.122, 7.825], [6.122, 5.732, 9.118], [7.462, 8.306, 2.862], [8.847, 6.998, 10.481], [0.49, 8.449, 5.508], [1.714, 9.448, 10.51], [1.772, 4.01, 3.136], [6.093, 0.339, 4.829], [3.905, 10.528, 9.084], [2.127, 8.697, 3.167], [5.835, 1.235, 0.513], [10.291, 1.301, 5.265], [4.245, 4.034, 0.795], [3.628, 9.371, 6.105], [7.978, 5.852, 4.409], [10.23, 10.092, 8.143]], "O": [[0.697, 3.069, 1.918], [5.393, 2.73, 1.492], [5.428, 3.225, 6.818], [6.645, 9.907, 3.363], [5.101, 4.288, 9.62], [7.475, 8.395, 7.245], [2.148, 9.204, 5.098], [3.193, 5.427, 7.53], [6.144, 6.055, 7.263], [7.912, 3.547, 2.681], [9.453, 2.918, 5.728], [9.753, 5.104, 3.859], [1.628, 1.58, 5.085], [7.214, 0.785, 6.437], [1.751, 4.293, 5.013], [0.209, 4.644, 7.641], [2.719, 3.48, 10.507], [4.97, 1.513, 9.444], [10.548, 9.347, 9.858], [3.413, 0.259, 7.252], [3.779, 5.715, 1.407], [4.016, 7.691, 6.788], [5.963, 5.052, 2.594], [8.982, 9.294, 2.055], [8.798, 3.98, 0.362], [10.326, 8.492, 7.249], [10.362, 6.68, 0.861], [0.336, 8.094, 3.546], [8.975, 6.215, 5.968], [2.343, 0.623, 10.276], [2.095, 6.224, 9.659], [8.571, 0.113, 8.763], [0.396, 3.202, 9.576], [3.881, 8.069, 3.348], [9.996, 9.999, 5.026], [6.32, 2.115, 4.537], [3.182, 2.87, 2.927], [7.174, 6.04, 0.057], [4.984, 7.135, 9.596], [5.903, 7.88, 1.816], [7.629, 1.141, 0.834], [5.032, 10.116, 0.857], [2.14, 8.267, 1.282], [1.11, 6.673, 5.769], [6.968, 4.454, 5.091], [1.524, 5.769, 2.587], [5.446, 9.523, 5.874], [8.292, 6.592, 2.586], [0.373, 0.918, 7.231], [2.882, 8.906, 9.144], [4.219, 0.253, 3.818], [7.786, 8.552, 10.361], [2.816, 2.814, 7.871], [4.283, 5.645, 4.763], [9.077, 6.183, 8.866], [9.624, 1.332, 3.418], [5.646, 9.68, 8.92], [10.262, 1.076, 0.661], [6.742, 7.3, 4.54], [1.534, 10.463, 2.734], [7.873, 3.584, 8.11]], "Sn": [[10.491, 4.846, 5.708], [8.868, 10.237, 0.21], [9.3, 2.486, 1.756], [1.856, 4.387, 8.782], [7.477, 2.808, 6.315]]}}, "structure_relaxed_by_dft": {"cubic_cell_side_angstrom": 10.552, "positions_angstrom": {"Ga": [[5.38, 4.877, 6.003], [4.935, 9.492, 2.636], [2.086, 1.477, 6.845], [6.012, 7.725, 6.244], [1.345, 2.157, 0.303], [10.314, 6.477, 2.706], [6.112, 3.243, 3.159], [10.197, 10.124, 3.157], [4.592, 2.976, 8.422], [2.011, 6.43, 0.918], [5.858, 8.499, 10.476], [9.346, 4.119, 9.047], [7.573, 4.974, 1.496], [2.753, 5.915, 5.757], [2.662, 1.231, 3.544], [4.765, 6.472, 2.833], [8.936, 7.261, 7.426], [3.419, 7.149, 8.545], [7.05, 10.107, 7.811], [6.143, 5.711, 9.094], [7.457, 8.293, 2.863], [8.852, 6.993, 10.481], [0.469, 8.45, 5.506], [1.717, 9.434, 10.5], [1.796, 4.02, 3.16], [6.098, 0.336, 4.833], [3.899, 10.51, 9.061], [2.124, 8.699, 3.169], [5.834, 1.234, 0.495], [10.255, 1.304, 5.272], [4.247, 4.045, 0.803], [3.621, 9.364, 6.07], [7.981, 5.824, 4.393], [10.218, 10.096, 8.142]], "O": [[0.716, 3.065, 1.941], [5.388, 2.721, 1.481], [5.419, 3.217, 6.815], [6.645, 9.904, 3.363], [5.107, 4.284, 9.621], [7.485, 8.382, 7.233], [2.121, 9.217, 5.085], [3.21, 5.403, 7.531], [6.134, 6.052, 7.237], [7.899, 3.536, 2.691], [9.429, 2.935, 5.734], [9.756, 5.071, 3.849], [1.605, 1.599, 5.059], [7.233, 0.791, 6.429], [1.778, 4.307, 5.036], [0.21, 4.634, 7.638], [2.724, 3.474, 10.497], [4.977, 1.501, 9.416], [10.533, 9.34, 9.861], [3.405, 0.257, 7.23], [3.768, 5.726, 1.404], [3.957, 7.649, 6.727], [5.952, 5.043, 2.586], [8.965, 9.282, 2.05], [8.809, 3.987, 0.376], [10.329, 8.488, 7.26], [10.384, 6.673, 0.858], [0.322, 8.094, 3.54], [8.978, 6.21, 5.953], [2.352, 0.62, 10.262], [2.074, 6.215, 9.641], [8.555, 0.128, 8.763], [0.391, 3.186, 9.574], [3.881, 8.068, 3.377], [9.95, 9.988, 5.031], [6.287, 2.116, 4.542], [3.221, 2.89, 2.938], [7.172, 6.044, 0.057], [4.988, 7.114, 9.568], [5.894, 7.867, 1.818], [7.628, 1.145, 0.838], [5.025, 10.106, 0.851], [2.163, 8.264, 1.287], [1.099, 6.679, 5.766], [6.963, 4.447, 5.092], [1.537, 5.777, 2.61], [5.456, 9.511, 5.901], [8.296, 6.574, 2.571], [0.361, 0.933, 7.217], [2.87, 8.884, 9.12], [4.208, 0.243, 3.838], [7.783, 8.548, 10.353], [2.804, 2.811, 7.862], [4.28, 5.639, 4.726], [9.072, 6.163, 8.864], [9.593, 1.337, 3.424], [5.635, 9.65, 8.902], [10.259, 1.073, 0.68], [6.747, 7.291, 4.518], [1.53, 10.468, 2.715], [7.846, 3.592, 8.122]], "Sn": [[10.501, 4.844, 5.704], [8.859, 10.236, 0.213], [9.301, 2.494, 1.768], [1.853, 4.376, 8.778], [7.462, 2.815, 6.321]]}}, "run_times": ["melt and quench on the learned potential PET-MAD-S 1.6 (with VASP's single points, to correct its pressure), 5 runs (100 atoms): 2,048 to 2,510 s each on 16 vCPUs (AMD EPYC, Intel Xeon).", "r²SCAN+rVV10 relaxation in VASP, 6 runs (100 atoms): 845 to 2,020 s each on 16 vCPUs (AMD EPYC, Intel Xeon).", "r²SCAN response to a field in VASP, 4 runs (100 atoms): 1,281 to 2,639 s each on 16 vCPUs (AMD EPYC, Intel Xeon).", "r²SCAN+rVV10 force constants in VASP, 4 runs (100 atoms): 1,222 to 1,930 s each on 16 vCPUs (AMD EPYC, Intel Xeon).", "r²SCAN+rVV10 elastic constants in VASP, 6 runs (100 atoms): 2,298 to 2,984 s each on 16 vCPUs (AMD EPYC).", "HSE06 levels in VASP, 4 runs (100 atoms): 233 to 271 s each on 16 vCPUs (AMD EPYC, Intel Xeon).", "r²SCAN optical spectrum in VASP, 4 runs (100 atoms): 1,878 to 2,565 s each on 16 vCPUs (AMD EPYC).", "melt and quench on the learned potential PET-MAD-S 1.6 (100 atoms): 1,802 s on 16 vCPUs (Intel Xeon)."]}